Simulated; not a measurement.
{"formula": "YCo9Al2", "space_group": "P4/mbm", "property": "magnetic ground state among collinear orders", "method": {"name": "r²SCAN", "program": "dft", "known_error": "On metals of V to Ni other than oxides and halides in our tests, it told rightly whether a magnet has a net moment or is an antiferromagnet in 82 of 96, made strong magnets' net moments 14% too large on average, and gave moments to 13 of 22 that have no magnetic order. Its competing phases and elements may have used any of our builds. Put on one zero, their energies agreed within 0.13 meV per atom in nine of ten, but about one magnetic run in fifty ended in another state."}, "notes": ["The moments are spins alone, and a site's is that within a sphere whose radius is about 0.4 of its atom's shortest bond.", "A label such as Co1 counts that element's sites, in the structure's order.", "Moments that are too large can reverse the polarisation's sign, as they do in iron.", "r²SCAN puts the magnetic metals Cr, Fe and Co too low in energy beside many of their compounds, so one that has been made can seem unstable, most of all where that element is among its competing phases.", "In our tests r²SCAN made most magnetic metals' net moments too large, a few by over half. A weak moment can be several times too large, and even a large one may not be real."], "caution": "Some of these results are doubtful; see the notes after them.", "structure": {"cell": {"a": 7.95, "c": 4.811}, "sites": [["Y", "2a", 0, 0, 0], ["Co", "2c", 0, 0.5, 0.5], ["Co", "8j", 0.0698, 0.2093, 0.5], ["Co", "8k", 0.1759, 0.6759, 0.2337], ["Al", "4g", 0.3798, 0.8798, 0]], "relaxed_in": "r²SCAN", "starting_structure": "a calculated one from the Alexandria database"}, "values": {"magnetic_order": "ferromagnetic", "kind_of_order_is_decided_in_this_method": true, "net_moment_μB_per_formula_unit": 14.12, "magnetisation_T": 1.08, "site_moments_μB": {"Y": -0.24, "Co1": 1.87, "Co2": 1.86, "Co3": 1.66, "Al": -0.06}, "spin_polarisation_at_fermi_level_percent": -66, "list_of_orders": [{"order": "parallel spins", "energy_meV_per_magnetic_atom": 0}, {"order": "spins opposed in all of the Co3–Co3 pairs at 2.25 Å, none of the Co1–Co3 pairs at 2.36 Å, none of the Co1–Co2 pairs at 2.38 Å and none of the Co2–Co3 pairs at 2.41 Å", "energy_meV_per_magnetic_atom": 75}, {"order": "spins opposed in none of the Co3–Co3 pairs at 2.25 Å, none of the Co1–Co3 pairs at 2.36 Å, none of the Co1–Co2 pairs at 2.38 Å and all of the Co2–Co3 pairs at 2.41 Å", "energy_meV_per_magnetic_atom": 163}]}, "ground_state": {"method": "r²SCAN", "program": "dft", "energy_above_hull_meV_per_atom": 49}, "notes_on_the_results": {"notes": ["By their coarse meshes of k-points, the list's energies can be several meV off.", "The polarisation is averaged over about 0.1 eV, and is negative since it favours the minority spin.", "This is the lowest state found from 18 collinear starts. The list's distances and energies, per Co, are from rougher runs with fewer k-points, on the structure relaxed from parallel spins. With the two compared states relaxed and with the full k-points, the best other state lies 62 meV per Co higher. The list leaves out further states, from +169 up."]}}